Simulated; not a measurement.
{"formula": "SrCa3Sn4O12", "space_group": "Pm", "property": "electronic permittivity and Born charges", "method": {"name": "HSE06 perturbation theory, with the ions held, on the structure from r²SCAN", "program": "dft", "known_error": "In our tests of HSE06 on 19 crystals without moments, the electronic permittivity was typically 2% from the measured one, and at worst 35% too low."}, "notes": ["The indices and the reflectance, at normal incidence, hold well below the gap and above the vibrations, and the polarisability is by Clausius and Mossotti's relation. A single permittivity is a mean over directions, and the single index and the reflectance follow from the mean electronic permittivity. The principal indices are listed lowest first, and the birefringence is their spread.", "Tensors have x along a and y in the plane of a and b, and a Born tensor is that of the atom at its site's listed position, with a row for each direction of the field. An element's sites are numbered in the structure's order.", "The structure's stability wasn't tested in HSE06.", "The values leave out spin–orbit coupling.", "The remaining notes are on the crystal's structure and ground state.", "The gap in r²SCAN is typically 20 to 30% too narrow, by our tests."], "caution": "Some of these results are doubtful; see the notes after them.", "structure": {"cell": {"a": 5.567, "b": 7.949, "c": 5.7, "beta": 90.04}, "sites": [["Sr", "1a", -0.0007, 0, 0.0026], ["Ca", "1a", 0.474, 0, 0.4919], ["Ca", "1b", 0.5001, 0.5, 0.5897], ["Ca", "1b", 0.9777, 0.5, 0.0977], ["Sn", "2c", 0.4888, 0.2528, 0.0423], ["Sn", "2c", 0.9898, 0.252, 0.5448], ["O", "1a", 0.5668, 0, 0.0809], ["O", "1a", 0.8897, 0, 0.561], ["O", "1b", 0.0889, 0.5, 0.5109], ["O", "1b", 0.3877, 0.5, 1.0008], ["O", "2c", 0.1962, 0.2086, 0.2527], ["O", "2c", 0.2927, 0.1997, 0.7427], ["O", "2c", 0.6938, 0.305, 0.3367], ["O", "2c", 0.7903, 0.3024, 0.8414]], "relaxed_in": "r²SCAN", "starting_structure": "a calculated one from the Materials Project"}, "values": {"electronic_permittivity": 3.77, "refractive_index": 1.94, "principal_refractive_indices": [1.938, 1.944, 1.946], "birefringence": 0.007, "reflectance_below_the_gap": 0.103, "electronic_polarisability_Å3_per_formula_unit": 28.9, "electronic_permittivity_tensor": [[3.78, 0, 0], [0, 3.76, 0], [0, 0, 3.78]], "born_charges_e": [{"site": "Sr", "mean": 2.46, "tensor": [[2.51, 0, 0.11], [0, 2.41, 0], [0.15, 0, 2.45]]}, {"site": "Ca1", "mean": 2.42, "tensor": [[2.46, 0, -0.13], [0, 2.35, 0], [-0.16, 0, 2.45]]}, {"site": "Ca2", "mean": 2.44, "tensor": [[2.49, 0, -0.11], [0, 2.4, 0], [-0.18, 0, 2.44]]}, {"site": "Ca3", "mean": 2.42, "tensor": [[2.44, 0, 0.08], [0, 2.41, 0], [0.15, 0, 2.42]]}, {"site": "Sn1", "mean": 4.3, "tensor": [[4.29, 0.39, 0.24], [-0.27, 4.29, -0.15], [-0.21, -0.01, 4.31]]}, {"site": "Sn2", "mean": 4.29, "tensor": [[4.24, -0.39, -0.25], [0.32, 4.27, -0.1], [0.2, -0.05, 4.34]]}, {"site": "O1", "mean": -2.26, "tensor": [[-1.98, 0, 0.06], [0, -3.04, 0], [0.12, 0, -1.77]]}, {"site": "O2", "mean": -2.24, "tensor": [[-1.95, 0, -0.07], [0, -3.0, 0], [-0.13, 0, -1.79]]}, {"site": "O3", "mean": -2.23, "tensor": [[-1.96, 0, -0.07], [0, -2.99, 0], [-0.14, 0, -1.75]]}, {"site": "O4", "mean": -2.23, "tensor": [[-1.95, 0, 0.07], [0, -2.98, 0], [0.14, 0, -1.76]]}, {"site": "O5", "mean": -2.25, "tensor": [[-2.4, 0, 0.59], [0, -1.85, -0.1], [0.6, -0.09, -2.51]]}, {"site": "O6", "mean": -2.23, "tensor": [[-2.38, -0.03, -0.55], [-0.01, -1.83, -0.08], [-0.57, -0.09, -2.49]]}, {"site": "O7", "mean": -2.24, "tensor": [[-2.39, 0, -0.57], [0, -1.83, -0.08], [-0.58, -0.08, -2.5]]}, {"site": "O8", "mean": -2.24, "tensor": [[-2.39, 0.04, 0.57], [0.02, -1.83, -0.07], [0.6, -0.07, -2.5]]}]}, "ground_state": {"method": "r²SCAN", "program": "dft", "energy_above_hull_meV_per_atom": 8, "magnetic_order": "none"}, "notes_on_the_results": {"notes": ["Those differ slightly, which adds to the error of any difference between the runs, and can by itself fail a check.", "The field's k-mesh was a little too coarse. So HSE06's response is corrected by two thirds of the change that r²SCAN shows from that mesh to a converged one, since HSE06's electronic permittivity changed by about that share in our tests. Uncorrected, the mean electronic permittivity is 3.74."]}, "run_times": {"this_property": ["HSE06 single point (20 atoms, 12 k-points): 12 s on 16 vCPUs (Intel Xeon).", "HSE06 DFPT permittivity and Born charges with their ground state (20 atoms, 12 k-points): 8.0 min on 16 vCPUs (AMD EPYC).", "r²SCAN DFPT permittivity and Born charges with their ground state (20 atoms, 12 k-points): 55 s on 16 vCPUs (Intel Xeon).", "r²SCAN DFPT permittivity and Born charges with their ground state (20 atoms, 36 k-points, further k-points of its own for the field's response): 31 s on 16 vCPUs (Intel Xeon).", "Together these used 2.6 vCPU-hours."]}}